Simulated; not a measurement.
{"formula": "LaIrGa4", "space_group": "Cmcm", "property": "orbital make-up of the electronic states", "method": {"name": "r²SCAN, with Löwdin's projections of the states", "program": "our DFT code", "known_error": "In our tests on 61 crystals, our DFT code and VASP agreed within 0.05 eV on a centre and 1 point on a share nine times in ten, but another choice of orbitals often changes a share by 10 to 60% of itself, and typically moves a centre by 0.1 eV, or by 0.3 for an early metal's d and 0.7 for a metal's p."}, "notes": ["Our DFT code projects the states on free atoms' orbitals, made orthogonal by Löwdin's method, and our own script averages over energy, so counts and shares are approximate.", "A shell's centre is the mean energy of the middle 80% of its filled states, over all its element's atoms, and its marks are the means around their 10% and 90% points. Its count includes its share of the bonds, so a formally empty shell has one too.", "Energies are from the Fermi level, and states are counted down to −12 eV, or −17 for La 5d, Ga 4s and Ga 4p. A shell may have gaps between its marks, so its centre is a mean and needn't be a level. Weight in a distant band can pull a mark far out, and the centre too.", "Densities of states are of both spins, and are converged to about 5%, except beside narrow peaks and in dips. Those at the Fermi level are averaged over about 0.1 eV, so beside a steep edge they take in its tail.", "The rest of the states lies in shells that aren't named, such as most elements' outer s, or in no orbital, as between the atoms. Most metals' empty p shells aren't projected on, so their neighbours' counts and shares take in part of that weight.", "The d shell of La is wide enough to take in part of the neighbours' states, so its weight in the filled states and at the Fermi level can be too high.", "The f shell of La is empty in the free atom, so its count is mixed in from other states, and its weight in the filled states and at the Fermi level depends much on the projection.", "These states are calculated without spin–orbit coupling, which would split Ir 5d."], "structure": {"cell": {"a": 4.304, "b": 16.098, "c": 6.661}, "sites": [["La", "4c", 0, 0.3819, 0.25], ["Ir", "4c", 0, 0.7207, 0.25], ["Ga", "4a", 0, 0, 0], ["Ga", "4c", 0, 0.5696, 0.25], ["Ga", "8f", 0, 0.1865, 0.0528]], "relaxed_in": "r²SCAN", "starting_structure": "a calculated one from the Alexandria database"}, "values": {"filled_shells": {"La 5d": {"electrons_per_atom": 2.3, "centre_eV": -2.65, "lower_mark_eV": -7.0, "upper_mark_eV": -0.5}, "La 4f": {"electrons_per_atom": 0.2, "centre_eV": -1.66, "lower_mark_eV": -4.9, "upper_mark_eV": -0.2}, "Ir 5d": {"electrons_per_atom": 8.0, "centre_eV": -2.93, "lower_mark_eV": -5.2, "upper_mark_eV": -1.2}, "Ga 4s": {"electrons_per_atom": 1.1, "centre_eV": -6.27, "lower_mark_eV": -9.2, "upper_mark_eV": -2.4}, "Ga 4p": {"electrons_per_atom": 1.9, "centre_eV": -3.3, "lower_mark_eV": -8.0, "upper_mark_eV": -0.7}}, "states_at_the_fermi_level_per_eV_per_atom": 0.31, "mean_states_per_eV_per_atom_in_ranges_from_the_fermi_level": {"−1.5 to 0 eV": 0.51, "−0.3 to 0 eV": 0.34, "0 to 0.3 eV": 0.32, "0 to 1.5 eV": 0.35}, "shares_at_the_fermi_level_percent": {"Ga 4p": 45, "La 5d": 20, "Ir 5d": 16, "Ga 4s": 9, "La 4f": 5, "the rest": 5}, "states_at_the_fermi_level_per_eV_per_atom_of_its_element": {"La 5d": 0.36, "La 4f": 0.091, "Ir 5d": 0.3, "Ga 4s": 0.042, "Ga 4p": 0.21}}, "ground_state": {"method": "r²SCAN", "program": "our DFT code", "energy_above_hull_meV_per_atom": 49, "magnetic_order": "none"}, "notes_on_the_results": {"notes": ["Within 1.5 eV of the Fermi level the density of states, per eV and atom and averaged over about 0.1 eV, is highest (0.66) at −0.80 eV. Within 1.5 eV of the Fermi level it is lowest (0.30) at +0.65 eV."]}, "run_times": {"this_property": ["Our DFT code, r²SCAN single point with density of states (12 atoms, 486 k-points, 2,560-point k-mesh for the density of states): 71 s on 16 vCPUs (AMD EPYC)."]}}